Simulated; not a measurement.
{"formula": "Cu3Sn", "space_group": "Cmcm", "property": "relaxed structure and ground state", "method": {"name": "BEEF-vdW", "program": "VASP 6.6.1", "in_general": "The crystal is relaxed with density functional theory in VASP, a plane-wave PAW code, using BEEF-vdW, a nonlocal van der Waals functional that was trained on molecules, solids and surfaces, with spin. DFT starts from a learned potential's guess (PET-MAD or PET-OMat) where that lies near the starting structure, and from the starting structure too where the guess goes far. A few collinear magnetic orders are tried wherever a moment survives, and the relaxation keeps the starting symmetry unless such an order lowers it. All this is at 0 K, for perfectly ordered crystals, without zero-point energy, spin–orbit coupling or a Hubbard U. VASP gives the energies, forces and stresses, and our own optimiser moves the atoms and the cell, with the stress corrected for the finite cutoff."}, "structure": {"cell": {"a": 5.61, "b": 49.122, "c": 4.363}, "sites": [["Cu", "4c", 0, 0.0304, 0.25], ["Cu", "4c", 0, 0.1292, 0.25], ["Cu", "4c", 0, 0.2294, 0.25], ["Cu", "4c", 0, 0.3295, 0.25], ["Cu", "4c", 0, 0.4305, 0.25], ["Cu", "8g", 0.2372, 0.9846, 0.25], ["Cu", "8g", 0.2437, 0.5845, 0.25], ["Cu", "8g", 0.2463, 0.6846, 0.25], ["Cu", "8g", 0.2466, 0.7846, 0.25], ["Cu", "8g", 0.2486, 0.8846, 0.25], ["Sn", "4c", 0, 0.5341, 0.25], ["Sn", "4c", 0, 0.6347, 0.25], ["Sn", "4c", 0, 0.7346, 0.25], ["Sn", "4c", 0, 0.8346, 0.25], ["Sn", "4c", 0, 0.9338, 0.25]], "relaxed_in": "BEEF-vdW", "starting_structure": "a measured one from the Crystallography Open Database", "before_relaxation": {"space_group": "Cmcm", "cell": {"a": 5.52, "b": 47.79, "c": 4.333}, "sites": [["Cu", "4c", 0, 0.0309, 0.25], ["Cu", "4c", 0, 0.1304, 0.25], ["Cu", "4c", 0, 0.2308, 0.25], ["Cu", "4c", 0, 0.3308, 0.25], ["Cu", "4c", 0, 0.4314, 0.25], ["Cu", "8g", 0.2385, 0.984, 0.25], ["Cu", "8g", 0.2466, 0.5841, 0.25], ["Cu", "8g", 0.2474, 0.6843, 0.25], ["Cu", "8g", 0.248, 0.784, 0.25], ["Cu", "8g", 0.2489, 0.8838, 0.25], ["Sn", "4c", 0, 0.5338, 0.25], ["Sn", "4c", 0, 0.6338, 0.25], ["Sn", "4c", 0, 0.7339, 0.25], ["Sn", "4c", 0, 0.8337, 0.25], ["Sn", "4c", 0, 0.9332, 0.25]]}}, "values": {"volume_Å3_per_atom": 15.03, "density_g_per_cm3": 8.55, "formation_energy_eV_per_atom": 0.011, "band_gap_eV": 0.0, "magnetic_order": "none"}, "measured": ["Measured at 293 K: a = 5.520 Å, b = 47.790 Å and c = 4.333 Å (Müller and Lidin, Acta Crystallographica B, 2014; COD 2310774). The relaxed volume is 5.2% larger. In the measured cell, the relaxed fractional coordinates put every atom within 0.07 Å of its measured place."], "notes_on_the_results": {"notes": ["Relaxed Cu₃Sn: space group Cmcm, 40 atoms in the primitive cell, 15.03 Å³ per atom, 8.55 g/cm³", "Neighbours: Cu1, Cu2, Cu3, Cu4 and Cu5 have 8 Cu (6 at 2.62 to 2.68 and 2 at 3.02 to 3.07 Å) and 4 Sn at 2.79 to 2.82 Å [anticuboctahedron]. Cu6, Cu7, Cu8, Cu9 and Cu10 have 8 Cu at 2.62 to 3.07 Å and 4 Sn at 2.76 to 2.85 Å [anticuboctahedron]. Sn1, Sn2, Sn3, Sn4 and Sn5 have 12 Cu at 2.76 to 2.85 Å [anticuboctahedron]. The shortest Sn–Sn distance is 3.86 Å.", "Formation energy: 0.011 eV per atom, from fcc Cu (space group Fm-3m) and grey Sn (space group Fd-3m).", "Magnetism: no moments. No lower state came from starting with parallel spins.", "Band gap (BEEF-vdW): none, so it is a metal. The density of states at the Fermi level, averaged over about 0.1 eV, is 0.27 per eV per atom."]}, "run_times": {"this_calculation": ["The learned potential PET-MAD, first guess at the structure, which DFT may not use (40 atoms): 15 s on 4 vCPUs (Intel Xeon).", "VASP, BEEF-vdW single point, 4 runs (40 atoms): from 13 min (56 k-points, light settings) to 26 min (84 k-points) on 32 vCPUs (AMD EPYC), summing to 78 min.", "The learned potential PET-OMat, finite-difference Hessian to precondition DFT's relaxation, 2 runs (40 atoms): 12 to 17 s each on 4 vCPUs.", "VASP, BEEF-vdW relaxation, 2 runs (40 atoms, 8 steps): 1.9 h (49 k-points) and 3.0 h (84 k-points) on 32 vCPUs (AMD EPYC).", "VASP, BEEF-vdW single point with band energies (40 atoms, 70 k-points, bands at 56 k-points): 51 min on 32 vCPUs (AMD EPYC).", "Together these used 227 vCPU-hours."]}}